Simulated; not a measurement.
{"formula": "Cs2BiTe3", "space_group": "Cmcm", "property": "Bader charges", "method": {"name": "r²SCAN+rVV10, with Bader's analysis of the density", "program": "our DFT code", "known_error": "In our tests on over 100 crystals, our DFT code's and VASP's mean charges of an element differed by 0.01 e in the median, and by about 0.3 e at most, in perchlorates, where our DFT code's match a calculation with all the electrons."}, "notes": ["Sites are numbered by element in the order of the structure's list, and are given only where an element's atoms differ by 0.05 e or more.", "A Bader charge is not an oxidation state: in a salt it's usually smaller, and in an alloy it also counts how the atoms share the space.", "Our own script averages the atoms' charges, and gives any maximum of the density on a bond between two like atoms of a non-metal or metalloid to those atoms.", "Electrons between the atoms, as in an electride, count as an atom's unless the density has a maximum there.", "The values leave out spin–orbit coupling."], "caution": "The crystal's structure or ground state is in some doubt; see the notes after the results.", "values": {"mean_charges_e": {"Cs": 0.77, "Bi": 0.72, "Te": -0.76}, "charges_of_unlike_sites_e": {"Te1": -0.93, "Te2": -0.67}, "mean_basin_volumes_Å3": {"Cs": 42.1, "Bi": 31.2, "Te": 52.1}}, "structure": {"cell": {"a": 14.965, "b": 10.821, "c": 6.788}, "sites": [["Cs", "8g", 0.1421, 0.1711, 0.25], ["Bi", "4c", 0, 0.6023, 0.25], ["Te", "4c", 0, 0.8654, 0.25], ["Te", "8e", 0.3389, 0, 0]], "relaxed_in": "r²SCAN+rVV10", "starting_structure": "a calculated one from the Alexandria database"}, "ground_state": {"method": "r²SCAN+rVV10", "program": "our DFT code", "energy_above_hull_meV_per_atom": 89, "magnetic_order": "none"}, "notes_on_the_results": {"notes": ["The remaining notes are on the crystal's structure and ground state.", "Learned potentials relaxed some other structures of this formula and put them higher, and DFT didn't calculate them, so one may still be lower."]}, "run_times": {"this_property": ["Our DFT code, r²SCAN+rVV10 single point with Bader charges (12 atoms, 192 k-points): 35 s on 16 vCPUs (Intel Xeon)."]}}